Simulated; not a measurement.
{"formula": "LaRuP2", "space_group": "P2_1/m", "property": "Mössbauer parameters", "of": {"nucleus": "99Ru"}, "method": {"name": "r²SCAN", "program": "dft", "known_error": "In our tests its isomer shifts missed 11 measured ones by 0.06 mm/s on average, of a range of 1.9."}, "notes": ["The parameters are for atoms at rest. Velocities are for the γ ray of 89.4 keV. The coupling is eQVzz, for the excited level's tabulated quadrupole moment Q of +231 mb (Stone, IAEA, INDC(NDS)-0833, 2021).", "The isomer shift is against Ru metal, from the density at the nucleus by a straight line that is fitted to the measured shifts of 11 sites. Four of those are complex ions, which we calculated in salts of our own choice. We haven't compared this nucleus's calculated couplings with measured ones."], "values": {"sites": {"Ru": {"isomer_shift_mm_per_s": -0.38, "quadrupole_coupling_mm_per_s": 0.34, "Vzz_1e21_V_per_m2": 4.45, "asymmetry": 0.07, "Vzz_axis": "along c"}}}, "structure": {"cell": {"a": 4.069, "b": 3.983, "c": 9.94, "beta": 93.04}, "sites": [["La", "2e", 0.212, 0.25, 0.2269], ["Ru", "2e", 0.7501, 0.25, 0.5007], ["P", "2e", 0.2651, 0.25, 0.6183], ["P", "2e", 0.6474, 0.25, 0.0066]], "relaxed_in": "r²SCAN", "starting_structure": "a calculated one from the Open Quantum Materials Database"}, "ground_state": {"method": "r²SCAN", "program": "dft", "energy_above_hull_meV_per_atom": 108, "magnetic_order": "none"}, "notes_on_the_results": {"notes": ["By Löwdin's projections, Ru's d orbitals hold 7.49 electrons, and dxy + dx²−y² − (dxz + dyz)/2 − dz² is −0.22, with z along the axis of Vzz. These counts move charge from anions to cations, so they compare only between sites with like neighbours, and to about 0.03 electron. A positive imbalance makes Vzz more positive, but uneven p orbitals, which aren't counted, often outweigh it."]}, "run_times": {"this_property": ["r²SCAN single point with electric field gradients, 2 runs (8 atoms): 21 s (1,200 k-points) and 28 s (2,520 k-points) on 16 vCPUs (Intel Xeon).", "r²SCAN single point (8 atoms, 576 k-points): 15 s on 16 vCPUs (Intel Xeon).", "Together these used 17 vCPU-minutes."]}}